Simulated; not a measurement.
{"material": "amorphous Al₂Zr₂O₇ on 4H-SiC", "family": "amorphous insulators on GaN and silicon carbide", "design": {"channel": "4H-SiC", "host": "Al", "guest": "Zr", "share": 0.5, "nitrogen": 0}, "what": "one cell of amorphous Al₂Zr₂O₇", "formula": "Al20Zr20O70", "method": "Quenched from the melt with the learned potential PET-MAD, which also gave the vibrations, and relaxed with its cell in r²SCAN (our DFT code). The gap with vibrations is from one snapshot, so its difference from the gap at rest is noisy. A gap is at Γ. It passes over one filled level for every 20 anions, and up to as many empty ones that are spread over fewer than ten atoms. The optical permittivity is from r²SCAN in VASP.", "check_against_measurements": {"summary": "Barriers for holes were compared with 18 photoemission values from three groups, mostly of simple oxides on GaN. A change of insulator within one group's values was 0.63 eV off, against 1.03 eV for predicting no change, but among the metal oxides alone it was hardly better than predicting no change. Barriers for electrons failed the same check (1.6 eV off, no better than no change), and oxynitrides, the interface's own dipole and the other properties are unchecked.", "properties": {"barrier for holes": {"bar": "missed, with an error in a change of 0.63 eV, where 0.5 was allowed and predicting no change gives 1.03", "least_change_taken_as_resolved": "0.65 eV"}}, "failed": {"barrier for electrons": "an error in a change of 1.63 eV, against a bar of 0.50 and 1.60 for predicting no change"}}, "known_limit": "Against 12 measured cases on GaN and SiC, ten of this method's conduction edges were within about 0.8 eV, as often high as low. MgO's was about 3 eV too low, and that of an oxide of Al and Ti 1.5 eV too high. So a change in the barrier for electrons between insulators was no better than predicting none.", "caveats": ["By our own rule, a cell is partly crystallised if its cations' strongest Bragg peak is over half a perfect crystal's. Glassy ones have 0.15 to 0.4 of it, and some lie between.", "The hybrid's gaps of these glasses can miss those of real films by about 2 eV either way. Silica's is 9.9 eV against a measured 8.9 (Afanas'ev and Stesmans, 2000), and MgO's barriers on GaN are 2.3 eV for holes and 0.1 for electrons, against a measured 1.2 and 2.8 (Supardan and colleagues, 2019)."], "quench_ps": 13.8, "partly_crystallised": false, "density_g_cm3": 4.163, "optical_permittivity_zz": 3.612, "gap_ev": {"r2scan": 4.289, "hse06": 5.397, "dielectric_dependent_pbe0": 6.432, "dielectric_dependent_pbe0_with_vibrations": 6.306}, "cations": {"Al": {"anions_around": 4.35, "median_bond_angstrom": 1.788}, "Zr": {"anions_around": 6.25, "median_bond_angstrom": 2.123}}, "largest_force_left_ev_angstrom": 0.035, "structure_from_learned_potential": {"lattice_angstrom": [[11.213, 0.0, 0.0], [0.0, 11.213, 0.0], [0.0, 0.0, 11.213]], "sites_fractional": [["O", 0.8778, 0.0915, 0.8315], ["Zr", 0.0266, 0.0406, 0.7523], ["O", 0.7845, 0.2361, 0.6515], ["O", 0.5164, 0.6219, 0.8294], ["O", 0.3566, 0.3633, 0.0039], ["Zr", 0.2522, 0.2144, 0.946], ["Zr", 0.8086, 0.0256, 0.9975], ["Zr", 0.1825, 0.2918, 0.2304], ["Zr", 0.7287, 0.2228, 0.8206], ["O", 0.1342, 0.1775, 0.6408], ["Al", 0.4972, 0.159, 0.722], ["O", 0.0881, 0.7477, 0.4835], ["O", 0.8674, 0.6882, 0.1335], ["O", 0.2408, 0.704, 0.1647], ["O", 0.6542, 0.6209, 0.2502], ["O", 0.2867, 0.8549, 0.4939], ["Al", 0.8474, 0.1401, 0.5421], ["O", 0.7917, 0.3898, 0.2285], ["O", 0.0018, 0.3123, 0.2526], ["O", 0.3087, 0.6843, 0.9248], ["Al", 0.7722, 0.7576, 0.0146], ["Al", 0.3912, 0.731, 0.7962], ["Al", 0.4836, 0.2394, 0.2833], ["O", 0.4292, 0.7235, 0.3052], ["O", 0.4666, 0.5851, 0.1064], ["O", 0.2942, 0.6003, 0.4968], ["O", 0.9536, 0.0383, 0.5914], ["Al", 0.5773, 0.0706, 0.4937], ["O", 0.1491, 0.0661, 0.9025], ["O", 0.5834, 0.9102, 0.4469], ["Zr", 0.3033, 0.4334, 0.4365], ["Al", 0.9599, 0.8162, 0.1399], ["O", 0.1425, 0.3495, 0.4223], ["O", 0.4842, 0.8624, 0.1574], ["O", 0.1257, 0.0984, 0.3954], ["Zr", 0.7052, 0.0057, 0.2663], ["O", 0.7702, 0.8298, 0.3436], ["Al", 0.7793, 0.489, 0.9326], ["O", 0.6205, 0.6893, 0.4913], ["O", 0.502, 0.0178, 0.6298], ["Al", 0.9582, 0.6613, 0.4895], ["O", 0.9384, 0.2556, 0.4815], ["O", 0.3489, 0.1768, 0.77], ["O", 0.5402, 0.3737, 0.3593], ["Zr", 0.1416, 0.9245, 0.3909], ["Al", 0.3321, 0.8267, 0.1887], ["Al", 0.0898, 0.2122, 0.4939], ["Al", 0.2223, 0.7238, 0.5638], ["O", 0.7456, 0.4049, 0.8073], ["O", 0.6216, 0.7328, 0.0441], ["O", 0.6376, 0.0164, 0.081], ["Zr", 0.598, 0.6145, 0.6576], ["O", 0.4214, 0.1336, 0.9948], ["Al", 0.6036, 0.3545, 0.5059], ["Zr", 0.9096, 0.411, 0.3794], ["O", 0.9673, 0.5083, 0.5357], ["O", 0.8997, 0.4163, 0.9983], ["O", 0.2434, 0.4585, 0.2291], ["O", 0.6884, 0.8331, 0.6732], ["O", 0.0547, 0.8329, 0.0156], ["O", 0.7551, 0.3971, 0.4772], ["O", 0.8975, 0.6043, 0.3535], ["O", 0.9712, 0.0887, 0.0648], ["Zr", 0.2806, 0.5625, 0.0792], ["Al", 0.7203, 0.8177, 0.5031], ["O", 0.5424, 0.2907, 0.1437], ["O", 0.1963, 0.3422, 0.8212], ["O", 0.9747, 0.3656, 0.7519], ["O", 0.8072, 0.1292, 0.2186], ["O", 0.5528, 0.2706, 0.8445], ["Zr", 0.631, 0.4437, 0.2032], ["O", 0.3187, 0.3513, 0.5834], ["Al", 0.7937, 0.6887, 0.2755], ["Zr", 0.1284, 0.7279, 0.8744], ["O", 0.7764, 0.5924, 0.6788], ["O", 0.0158, 0.8609, 0.7719], ["Zr", 0.9096, 0.2596, 0.1069], ["O", 0.5555, 0.2172, 0.5703], ["O", 0.0985, 0.3103, 0.0339], ["O", 0.8197, 0.8934, 0.1221], ["O", 0.8649, 0.7658, 0.5602], ["Zr", 0.8588, 0.7507, 0.7533], ["O", 0.2368, 0.739, 0.7212], ["O", 0.1252, 0.5706, 0.9821], ["Al", 0.5585, 0.6039, 0.9761], ["O", 0.0368, 0.8982, 0.2438], ["Zr", 0.4573, 0.7851, 0.4675], ["O", 0.3018, 0.9145, 0.0421], ["O", 0.7371, 0.0664, 0.4628], ["O", 0.7674, 0.2118, 0.9963], ["O", 0.7985, 0.8642, 0.8976], ["O", 0.6478, 0.4783, 0.0189], ["Zr", 0.4788, 0.9645, 0.0033], ["Al", 0.49, 0.2791, 0.9922], ["Zr", 0.8472, 0.4225, 0.6504], ["Al", 0.2503, 0.2689, 0.6928], ["O", 0.0009, 0.6276, 0.7975], ["Al", 0.578, 0.927, 0.7349], ["O", 0.2211, 0.1484, 0.1251], ["O", 0.5498, 0.4623, 0.6003], ["O", 0.4748, 0.8688, 0.8434], ["O", 0.7875, 0.642, 0.9049], ["O", 0.3372, 0.2641, 0.3232], ["Zr", 0.1437, 0.9904, 0.0893], ["Al", 0.5367, 0.7119, 0.1856], ["O", 0.2573, 0.9401, 0.2628], ["O", 0.551, 0.1097, 0.3344], ["Zr", 0.0539, 0.4301, 0.8948], ["O", 0.6205, 0.0619, 0.8119], ["O", 0.4541, 0.737, 0.6458]]}, "structure_after_r2scan": {"lattice_angstrom": [[11.5, 0.07, 0.114], [0.07, 10.867, 0.069], [0.114, 0.069, 11.122]], "sites_fractional": [["O", 0.8759, 0.0886, 0.8228], ["Zr", 0.0343, 0.0434, 0.7584], ["O", 0.7761, 0.2303, 0.6464], ["O", 0.5219, 0.625, 0.8308], ["O", 0.3484, 0.37, 0.0011], ["Zr", 0.2425, 0.2201, 0.9424], ["Zr", 0.8212, 0.0297, 0.0021], ["Zr", 0.1884, 0.2554, 0.2697], ["Zr", 0.7253, 0.2197, 0.8202], ["O", 0.1455, 0.1686, 0.6466], ["Al", 0.4961, 0.1916, 0.7334], ["O", 0.0885, 0.7457, 0.4886], ["O", 0.8596, 0.6805, 0.1347], ["O", 0.2424, 0.6916, 0.1744], ["O", 0.6498, 0.6246, 0.2594], ["O", 0.2801, 0.8583, 0.4934], ["Al", 0.8458, 0.1285, 0.5463], ["O", 0.7955, 0.3924, 0.218], ["O", 0.0114, 0.3207, 0.2469], ["O", 0.3113, 0.6752, 0.9265], ["Al", 0.769, 0.7571, 0.0172], ["Al", 0.3904, 0.7265, 0.7949], ["Al", 0.4889, 0.2468, 0.2914], ["O", 0.4271, 0.7317, 0.3177], ["O", 0.4658, 0.5837, 0.1126], ["O", 0.2766, 0.5882, 0.5054], ["O", 0.9765, 0.0514, 0.5788], ["Al", 0.582, 0.0728, 0.4876], ["O", 0.1524, 0.0611, 0.8972], ["O", 0.5541, 0.9505, 0.3758], ["Zr", 0.3061, 0.4307, 0.4367], ["Al", 0.9553, 0.8078, 0.1429], ["O", 0.1522, 0.3307, 0.4455], ["O", 0.472, 0.8604, 0.1523], ["O", 0.1201, 0.1039, 0.385], ["Zr", 0.6966, 0.0048, 0.25], ["O", 0.7686, 0.8415, 0.3444], ["Al", 0.7766, 0.487, 0.9316], ["O", 0.6264, 0.7346, 0.4979], ["O", 0.5075, 0.9739, 0.5938], ["Al", 0.958, 0.6627, 0.4907], ["O", 0.9292, 0.2531, 0.4774], ["O", 0.3507, 0.1784, 0.7727], ["O", 0.5193, 0.3932, 0.3648], ["Zr", 0.1341, 0.9183, 0.3934], ["Al", 0.3291, 0.8175, 0.1989], ["Al", 0.0735, 0.1945, 0.5096], ["Al", 0.2227, 0.7235, 0.5672], ["O", 0.7454, 0.4029, 0.8053], ["O", 0.6207, 0.736, 0.0484], ["O", 0.6342, 0.0159, 0.074], ["Zr", 0.6078, 0.6316, 0.6586], ["O", 0.4128, 0.1361, 0.0015], ["Al", 0.5993, 0.3555, 0.502], ["Zr", 0.904, 0.4111, 0.3694], ["O", 0.9627, 0.5027, 0.5286], ["O", 0.9015, 0.4262, 0.9919], ["O", 0.2537, 0.4307, 0.2412], ["O", 0.6939, 0.8321, 0.6918], ["O", 0.0529, 0.8242, 0.0195], ["O", 0.7477, 0.3941, 0.4615], ["O", 0.8923, 0.613, 0.3558], ["O", 0.9772, 0.0806, 0.0603], ["Zr", 0.2804, 0.5453, 0.0849], ["Al", 0.7426, 0.8459, 0.5112], ["O", 0.536, 0.2979, 0.1461], ["O", 0.1972, 0.351, 0.8075], ["O", 0.9667, 0.3562, 0.7393], ["O", 0.8107, 0.1258, 0.2056], ["O", 0.5513, 0.2847, 0.8555], ["Zr", 0.6348, 0.4447, 0.2063], ["O", 0.3452, 0.3437, 0.5826], ["Al", 0.7858, 0.6944, 0.2799], ["Zr", 0.1356, 0.7213, 0.8813], ["O", 0.7847, 0.5963, 0.6732], ["O", 0.0202, 0.8619, 0.7717], ["Zr", 0.9217, 0.2677, 0.1006], ["O", 0.5535, 0.2139, 0.5787], ["O", 0.0802, 0.2963, 1.0], ["O", 0.8165, 0.8897, 0.1252], ["O", 0.8751, 0.7794, 0.5641], ["Zr", 0.8642, 0.7531, 0.759], ["O", 0.239, 0.7395, 0.7249], ["O", 0.1322, 0.5589, 0.9847], ["Al", 0.556, 0.6071, 0.9802], ["O", 0.0317, 0.884, 0.2501], ["Zr", 0.4628, 0.8224, 0.4719], ["O", 0.297, 0.909, 0.0373], ["O", 0.7375, 0.0211, 0.5052], ["O", 0.7771, 0.2173, 0.9904], ["O", 0.8095, 0.8669, 0.903], ["O", 0.6497, 0.4813, 0.0229], ["Zr", 0.4717, 0.9631, 0.0008], ["Al", 0.4791, 0.2835, 0.9989], ["Zr", 0.84, 0.4179, 0.64], ["Al", 0.2567, 0.2691, 0.6843], ["O", 0.0075, 0.6226, 0.8016], ["Al", 0.5717, 0.9261, 0.7284], ["O", 0.2061, 0.1505, 0.1216], ["O", 0.5749, 0.4701, 0.605], ["O", 0.4693, 0.8705, 0.8396], ["O", 0.7851, 0.6437, 0.9016], ["O", 0.3485, 0.2241, 0.3341], ["Zr", 0.1437, 0.9805, 0.0895], ["Al", 0.5311, 0.7123, 0.1941], ["O", 0.2456, 0.9372, 0.2595], ["O", 0.6058, 0.164, 0.3498], ["Zr", 0.0476, 0.4342, 0.8746], ["O", 0.6005, 0.0731, 0.7892], ["O", 0.4502, 0.7327, 0.6421]]}, "run_times": ["r²SCAN and HSE06 on the channel's crystal in our DFT code (8 atoms): 8 s on 16 vCPUs (Intel Xeon).", "melt, quench and vibrations of the glass with PET-MAD, 6 runs (110 atoms): 1,083 to 4,447 s each on 4 vCPUs (AMD EPYC, Intel Xeon).", "r²SCAN relaxation of the glass in our DFT code, 6 runs (110 atoms): 102 to 348 s each on 16 vCPUs (AMD EPYC, Intel Xeon).", "levels of the glass in our DFT code, once with HSE06 and twice with dielectric-dependent PBE0, 6 runs (110 atoms): 188 to 1,112 s each on 16 vCPUs (AMD EPYC, Intel Xeon).", "melt and quench of the insulator on the channel with PET-MAD, 10 runs (279 atoms): 1,060 to 5,962 s each on 16 vCPUs (AMD EPYC, Intel Xeon).", "r²SCAN relaxation of the stack in our DFT code, 10 runs (375 atoms): 129 to 354 s each on 16 vCPUs (AMD EPYC, Intel Xeon)."]}